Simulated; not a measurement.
{"formula": "KLiMnO2", "space_group": "C2/m", "property": "dielectric response", "method": {"name": "r²SCAN+U (U = 1.7 eV on Mn) finite displacements for the vibrations and the Born charges, by forces and Berry phases, and HSE06 perturbation theory for the electronic permittivity, at 0 K, in its magnetic order and averaged over that order's domains", "program": "dft", "known_error": "In our tests of this method on magnetic insulators in which HSE06 gave a value, most of them with a U, the electronic permittivity was typically 5% from the measured one (12 crystals, whose mean errors reached 10%), and the static one typically 7% (15, many measured at room temperature, whose mean errors reached 21%)."}, "notes": ["Perturbation theory here doesn't take r²SCAN with spin, so the electronic permittivity is HSE06's, on the same structure.", "The indices and the reflectance, at normal incidence, hold well below the gap and above the vibrations, and the polarisability is by Clausius and Mossotti's relation. A single permittivity is a mean over directions, and the single index and the reflectance follow from the mean electronic permittivity. The principal indices are listed lowest first, and the birefringence is their spread.", "Tensors have x along a and y in the plane of a and b, and a Born tensor is that of the atom at its site's listed position, with a row for each direction of the field. An element's sites are numbered in the structure's order.", "The listed frequencies are harmonic, at Γ and transverse, with each degenerate set given once. Stability away from Γ wasn't calculated.", "The remaining notes are on the crystal's structure and ground state.", "In our tests on oxides of divalent Mn or Ni, the gap in r²SCAN with a U was mostly too narrow, by up to 1.8 eV.", "r²SCAN+U can choose the wrong magnetic order, or give one to a crystal that really has none."], "caution": "The crystal's structure or ground state is in some doubt; see the notes after the results.", "values": {"static_permittivity": 9.46, "electronic_permittivity": 3.17, "ionic_permittivity": 6.29, "refractive_index": 1.78, "principal_refractive_indices": [1.752, 1.78, 1.809], "birefringence": 0.057, "reflectance_below_the_gap": 0.079, "electronic_polarisability_Å3_per_formula_unit": 6.72, "static_permittivity_tensor": [[10.4, 0, 1.24], [0, 8.85, 0], [1.24, 0, 9.08]], "electronic_permittivity_tensor": [[3.07, 0, 0], [0, 3.27, 0], [0, 0, 3.17]], "born_charges_e": [{"site": "K", "mean": 1.2, "tensor": [[1.18, 0, 0.03], [0, 1.08, 0], [0.03, 0, 1.35]]}, {"site": "Li", "mean": 0.93, "tensor": [[1.13, 0, 0.05], [0, 0.95, 0], [0.07, 0, 0.7]]}, {"site": "Mn", "mean": 1.67, "tensor": [[1.49, 0, -0.23], [0, 2.09, 0], [-0.27, 0, 1.44]]}, {"site": "O1", "mean": -1.82, "tensor": [[-2.28, 0, -0.04], [0, -1.48, 0], [-0.06, 0, -1.71]]}, {"site": "O2", "mean": -1.98, "tensor": [[-1.52, 0, 0.19], [0, -2.64, 0], [0.23, 0, -1.79]]}], "infrared_active_frequencies_cm-1": [99, 119, 155, 227, 233, 291, 371, 405, 440, 476, 517, 530], "permittivity_that_each_adds": [0.82, 1.48, 1.0, 0.61, 0.2, 0.28, 0.35, 0.13, 0.63, 0.39, 0.22, 0.2], "other_optical_frequencies_cm-1": [69, 102, 117, 137, 175, 205, 239, 288, 300, 379, 433, 437, 509, 554, 578], "highest_polar_longitudinal_frequency_cm-1": 631}, "structure": {"cell": {"a": 11.075, "b": 3.377, "c": 8.339, "beta": 120.73}, "sites": [["K", "4i", 0.1586, 0, 0.1313], ["Li", "4i", 0.3375, 0, 0.5547], ["Mn", "4i", 0.0447, 0, 0.6832], ["O", "4i", 0.1626, 0, 0.5586], ["O", "4i", 0.4685, 0, 0.1935]], "relaxed_in": "r²SCAN+U (U = 1.7 eV on Mn)", "starting_structure": "a calculated one from the Materials Project"}, "ground_state": {"method": "r²SCAN+U", "program": "dft", "energy_above_hull_meV_per_atom": 0, "magnetic_order": "antiferromagnetic"}, "notes_on_the_results": {"notes": ["Of the 6.29 that the ions add to the mean permittivity, 1.48 comes from the vibration at 119 cm⁻¹ (kinetic energy 68% K, 19% O and 10% Mn), 1.00 from that at 155 cm⁻¹ (68% K, 20% Mn and 12% O) and 0.82 from that at 99 cm⁻¹ (70% K and 20% Mn). The polar vibrations' mean frequency, weighted by what each adds and taken over inverse squares, is 156 cm⁻¹.", "The lowest optical vibration's kinetic energy is 88% K, and the highest one's 93% Li.", "The structure's symmetry forbids piezoelectricity.", "For comparison, the crystal was relaxed again and calculated wholly in PBEsol, with a U of 3.9 eV on Mn. Its volume there is 0.2% smaller. Its gap on the k-mesh is then 2.22 eV. That gives a mean electronic permittivity of 3.53 and a static one of 10.7, with the lowest vibration at 62 cm⁻¹. That relaxation, and any run in PBEsol with phonons or Berry phases, count in this record's times, but not in its values.", "The remaining notes are on the crystal's structure and ground state.", "Learned potentials relaxed some other structures of this formula and put them higher, and DFT didn't calculate them, so one may still be lower."]}, "run_times": {"this_property": ["r²SCAN+U finite-difference Γ-point phonons with their ground state (20 atoms, 60 k-points, spin-polarised): 5.4 min on 16 vCPUs (Intel Xeon).", "r²SCAN+U single point with Berry-phase polarisation, 31 runs (20 atoms, 100 k-points, spin-polarised): 15 to 76 s each on 16 vCPUs, summing to 16 min.", "HSE06 single point (20 atoms, 18 k-points, spin-polarised): 37 s on 16 vCPUs (Intel Xeon).", "HSE06 DFPT permittivity and Born charges with their ground state (20 atoms, 18 k-points, further k-points of its own for the field's response, spin-polarised): 3.5 min on 32 vCPUs (AMD EPYC).", "PBEsol+U single point (20 atoms, 36 k-points, spin-polarised): 11 s on 4 vCPUs (AMD EPYC).", "PBEsol+U single point (20 atoms, 168 k-points, spin-polarised): 16 s on 16 vCPUs (AMD EPYC).", "PBEsol+U relaxation (20 atoms, 36 k-points, spin-polarised, 6 steps): 13 s on 16 vCPUs (AMD EPYC).", "PBEsol+U single point with band energies, 2 runs (20 atoms, 168 k-points, spin-polarised): 15 s (bands at 22 k-points) and 37 s (bands at 154 k-points) on 16 vCPUs (AMD EPYC).", "PBEsol+U DFPT Γ-point phonons, permittivity and Born charges with their ground state (20 atoms, 60 k-points, further k-points of its own for the field's response, spin-polarised): 2.6 min on 16 vCPUs (Intel Xeon).", "Together these used 8.9 vCPU-hours."]}}